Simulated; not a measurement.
{"formula": "Y6AuTe5", "space_group": "C2/m", "property": "orbital make-up of the electronic states", "method": {"name": "r²SCAN+rVV10, with Löwdin's projections of the states", "program": "our DFT code", "known_error": "In our tests on 61 crystals, our DFT code and VASP agreed within 0.05 eV on a centre and 1 point on a share nine times in ten, but another choice of orbitals often changes a share by 10 to 60% of itself, and typically moves a centre by 0.1 eV, or by 0.3 for an early metal's d and 0.7 for a metal's p."}, "notes": ["Our DFT code projects the states on free atoms' orbitals, made orthogonal by Löwdin's method, and our own script averages over energy, so counts and shares are approximate.", "A shell's centre is the mean energy of the middle 80% of its filled states, over all its element's atoms, and its marks are the means around their 10% and 90% points. Its count includes its share of the bonds, so a formally empty shell has one too.", "Energies are from the Fermi level, and states are counted down to −12 eV, or −17 for Y 4d, Te 5s and Te 5p. A shell may have gaps between its marks, so its centre is a mean and needn't be a level. Weight in a distant band can pull a mark far out, and the centre too.", "Densities of states are of both spins, and are converged to about 5%, except beside narrow peaks and in dips. Those at the Fermi level are averaged over about 0.1 eV, so beside a steep edge they take in its tail.", "The rest of the states lies in shells that aren't named, such as most elements' outer s, or in no orbital, as between the atoms. Most metals' empty p shells aren't projected on, so their neighbours' counts and shares take in part of that weight.", "The d shell of Y is wide enough to take in part of the neighbours' states, so its weight in the filled states and at the Fermi level can be too high.", "These states are calculated without spin–orbit coupling, which would split Au 5d and Te 5p."], "structure": {"cell": {"a": 7.53, "b": 12.989, "c": 7.504, "beta": 109.32}, "sites": [["Y", "4i", 0.2275, 0, 0.7601], ["Y", "8j", 0.2305, 0.1543, 0.2313], ["Au", "2a", 0, 0, 0], ["Te", "2d", 0, 0.5, 0.5], ["Te", "4g", 0, 0.3356, 0], ["Te", "4h", 0, 0.1776, 0.5]], "relaxed_in": "r²SCAN+rVV10", "starting_structure": "a calculated one from the Alexandria database"}, "values": {"filled_shells": {"Y 4d": {"electrons_per_atom": 2.2, "centre_eV": -2.99, "lower_mark_eV": null, "upper_mark_eV": -0.5}, "Au 5d": {"electrons_per_atom": 9.4, "centre_eV": -5.36, "lower_mark_eV": -5.6, "upper_mark_eV": -4.9}, "Te 5s": {"electrons_per_atom": 1.6, "centre_eV": -12.68, "lower_mark_eV": -13.0, "upper_mark_eV": -12.3}, "Te 5p": {"electrons_per_atom": 4.6, "centre_eV": -4.31, "lower_mark_eV": -5.6, "upper_mark_eV": -3.3}}, "states_at_the_fermi_level_per_eV_per_atom": 0.27, "mean_states_per_eV_per_atom_in_ranges_from_the_fermi_level": {"−1.5 to 0 eV": 0.39, "−0.3 to 0 eV": 0.25, "0 to 0.3 eV": 0.34, "0 to 1.5 eV": 0.66}, "shares_at_the_fermi_level_percent": {"Y 4d": 78, "Te 5p": 8, "Au 5d": 3, "the rest": 12}, "states_at_the_fermi_level_per_eV_per_atom_of_its_element": {"Y 4d": 0.42, "Au 5d": 0.089, "Te 5s": 0.003, "Te 5p": 0.05}}, "ground_state": {"method": "r²SCAN+rVV10", "program": "our DFT code", "energy_above_hull_meV_per_atom": 0, "magnetic_order": "none"}, "notes_on_the_results": {"notes": ["Part of Y 4d lies far down, among the s bands, which pull its lower mark down to −8.1 eV, so that isn't given as a value.", "Within 1.5 eV of the Fermi level the density of states, per eV and atom and averaged over about 0.1 eV, is highest (1.22) at the upper end of that range. Unaveraged, it is under 0.002, as in a gap or a very light band, from about −2.69 to −1.14 eV."]}, "run_times": {"this_property": ["Our DFT code, r²SCAN+rVV10 single point with density of states (12 atoms, 180 k-points, 1,210-point k-mesh for the density of states): 64 s on 16 vCPUs (AMD EPYC)."]}}